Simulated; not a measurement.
{"material": "TiAl(101) on ZrC(001) (rock salt structure)", "family": "metal films on ceramics with which they would react", "design": {"metal": "TiAl(101)", "substrate": "ZrC(001)"}, "interface": "TiAl(101) on ZrC(001) (rock salt structure)", "metal_structure": "L1₀", "model": "A clean film on a clean face, at 0 K. It is strained to a common cell with at least six of its atoms to a layer, and never to a smaller one or a multiple of that, even where the two lattices match, so it usually meets the face at many different sites. The work of adhesion is the work to part them, or twice the metal's surface energy if that is less. The contact angle follows from it by the Young–Dupré equation.", "method": "r²SCAN+rVV10 with PAW at 450 eV, in the DFT code. The learned potential PET-MAD searched for the face's reconstruction and the film's placing, and DFT relaxed the lowest that it found, with the ceramic's lower half held and the film's outer layers rigid. There is no dipole correction. Each material's crystal and surface energy, and an insulator's band edges, were calculated once beforehand, and aren't among this design's timed runs.", "check_against_measurements": {"summary": "This method failed its check. On 45 pairs that would react, changes in the work of adhesion were 1.3 J/m² from those of liquid drops, mostly read at second hand, where 0.45 was allowed and predicting none gives 0.94. Under half of the large changes had the right sign. The drops' works were divided by 0.78, for temperature. A real drop lies on the products of its reaction, while this film lies on the unreacted crystal. The angle was not scored, and the height and any barrier are unchecked.", "properties": {}}, "warnings": ["The film is perfectly ordered, and none of its elements is let gather at a face. Its contact angle is only formal."], "work_of_adhesion_J_per_m2": 2.57, "work_to_part_J_per_m2": 2.57, "work_to_part_before_sides_relax_J_per_m2": 3.63, "work_to_part_by_PET_MAD_J_per_m2": 2.25, "given_back_as_sides_relax_J_per_m2": {"film": 0.45, "ceramic": 0.61}, "contact_angle_degrees": 75, "metal_surface_energy_J_per_m2": 2.05, "ceramic_surface_energy_mean_of_both_faces_J_per_m2": 2.0, "first_layer_above_highest_ceramic_atom_angstrom": 1.55, "first_layer_to_nearest_ceramic_atom": {"Al–Zr": {"least_angstrom": 2.79, "mean_angstrom": 2.88, "film_atoms": 5, "film_atoms_near_the_least": 5, "near_means_within_angstrom": 0.35}, "Al–C": {"least_angstrom": 2.13, "mean_angstrom": 2.66, "film_atoms": 5, "film_atoms_near_the_least": 3, "near_means_within_angstrom": 0.35}, "Ti–Zr": {"least_angstrom": 2.76, "mean_angstrom": 2.91, "film_atoms": 5, "film_atoms_near_the_least": 4, "near_means_within_angstrom": 0.35}, "Ti–C": {"least_angstrom": 2.14, "mean_angstrom": 2.28, "film_atoms": 5, "film_atoms_near_the_least": 5, "near_means_within_angstrom": 0.35}}, "in_the_top_angstrom_of_a_cell_of_the_bare_face": "1 C and 1 Zr", "area_angstrom2": 66.4, "film_principal_strains": [-0.0042, -0.0372], "angle_as_laid_between_film_shortest_in_plane_bond_and_face_shortest_repeat_degrees": 14.0, "k_mesh": [4, 3, 1], "crystals": ["TiAl is indexed in P4/mmm, with a = 2.806 Å, c = 4.057 Å, as DFT relaxed it. It started from the Materials Project's entry mp-1953, which PET-MAD relaxed first."], "structure_relaxed_by_PET_MAD": {"cell_angstrom": [[3.326, 6.651, 0.0], [-6.651, 6.651, 0.0], [0.0, 0.0, 27.48]], "elements": ["Zr", "Zr", "Zr", "Zr", "Zr", "Zr", "C", "C", "C", "C", "C", "C", "Zr", "Zr", "Zr", "Zr", "Zr", "Zr", "C", "C", "C", "C", "C", "C", "Zr", "Zr", "Zr", "Zr", "Zr", "Zr", "C", "C", "C", "C", "C", "C", "Zr", "Zr", "Zr", "Zr", "Zr", "Zr", "C", "C", "C", "C", "C", "C", "Ti", "Ti", "Ti", "Ti", "Ti", "Al", "Al", "Al", "Al", "Al", "Ti", "Ti", "Ti", "Ti", "Ti", "Al", "Al", "Al", "Al", "Al", "Ti", "Ti", "Ti", "Ti", "Ti", "Al", "Al", "Al", "Al", "Al", "Ti", "Ti", "Ti", "Ti", "Ti", "Al", "Al", "Al", "Al", "Al"], "positions_angstrom": [[-1.663, 4.988, 5.564], [-1.663, 8.314, 5.564], [-4.988, 4.988, 5.564], [-4.988, 8.314, 5.564], [1.663, 4.988, 5.564], [-1.663, 1.663, 5.564], [0.0, 9.976, 5.5], [-3.325, 6.65, 5.5], [-3.325, 9.976, 5.5], [-3.325, 13.301, 5.5], [0.0, 3.324, 5.5], [0.0, 6.65, 5.5], [-3.326, 3.326, 7.834], [-3.326, 6.651, 7.834], [-3.326, 9.977, 7.834], [0.0, 0.0, 7.834], [-0.0, 3.326, 7.834], [-0.0, 6.651, 7.834], [-1.663, 4.988, 7.834], [-1.663, 8.314, 7.834], [-4.988, 4.988, 7.834], [-4.988, 8.314, 7.834], [1.663, 4.988, 7.834], [-1.663, 1.663, 7.834], [-1.658, 4.974, 10.074], [-1.643, 8.302, 10.144], [-4.976, 4.991, 10.147], [-5.006, 8.33, 10.163], [1.644, 4.995, 10.18], [-1.656, 1.671, 10.208], [-3.302, 3.336, 10.212], [-3.313, 6.64, 10.193], [-3.327, 9.982, 10.138], [0.003, 0.004, 10.205], [-0.023, 3.333, 10.261], [-0.004, 6.628, 10.202], [-0.062, 9.968, 12.474], [-3.336, 6.691, 12.396], [-3.302, 9.986, 12.324], [-3.273, 13.285, 12.457], [0.02, 3.293, 12.581], [0.007, 6.642, 12.457], [-1.866, 4.985, 13.44], [-1.643, 8.296, 12.486], [-4.994, 4.95, 12.589], [-4.917, 8.338, 12.614], [1.686, 4.968, 12.636], [-1.684, 1.599, 12.71], [4.823, 14.294, 14.818], [0.875, 10.184, 15.127], [0.113, 12.652, 15.073], [-0.852, 15.282, 14.723], [-1.318, 18.149, 14.735], [2.753, 12.165, 15.026], [1.966, 14.858, 14.596], [1.386, 17.507, 14.727], [-2.632, 13.396, 15.244], [3.428, 9.524, 15.347], [1.58, 13.306, 17.319], [0.933, 15.908, 17.18], [0.266, 18.548, 17.346], [2.902, 7.966, 17.418], [2.243, 10.679, 17.43], [4.28, 12.622, 17.271], [3.587, 15.258, 17.313], [-0.42, 11.275, 17.369], [-1.083, 13.954, 17.326], [-1.692, 16.616, 17.329], [3.114, 13.752, 19.672], [2.448, 16.413, 19.672], [-1.542, 12.422, 19.672], [-2.207, 15.082, 19.672], [3.779, 11.092, 19.672], [5.774, 13.087, 19.672], [1.783, 9.096, 19.672], [1.118, 11.757, 19.672], [0.453, 14.417, 19.672], [-0.212, 17.078, 19.672], [4.62, 14.183, 21.98], [0.63, 10.192, 21.98], [-0.036, 12.852, 21.98], [-0.701, 15.513, 21.98], [-1.366, 18.173, 21.98], [2.625, 12.187, 21.98], [1.96, 14.848, 21.98], [1.295, 17.508, 21.98], [-2.696, 13.518, 21.98], [3.29, 9.527, 21.98]]}, "structure_relaxed_by_DFT": {"cell_angstrom": [[3.326, 6.651, 0.0], [-6.651, 6.651, 0.0], [0.0, 0.0, 27.48]], "elements": ["Zr", "Zr", "Zr", "Zr", "Zr", "Zr", "C", "C", "C", "C", "C", "C", "Zr", "Zr", "Zr", "Zr", "Zr", "Zr", "C", "C", "C", "C", "C", "C", "Zr", "Zr", "Zr", "Zr", "Zr", "Zr", "C", "C", "C", "C", "C", "C", "Zr", "Zr", "Zr", "Zr", "Zr", "Zr", "C", "C", "C", "C", "C", "C", "Ti", "Ti", "Ti", "Ti", "Ti", "Al", "Al", "Al", "Al", "Al", "Ti", "Ti", "Ti", "Ti", "Ti", "Al", "Al", "Al", "Al", "Al", "Ti", "Ti", "Ti", "Ti", "Ti", "Al", "Al", "Al", "Al", "Al", "Ti", "Ti", "Ti", "Ti", "Ti", "Al", "Al", "Al", "Al", "Al"], "positions_angstrom": [[-1.663, 4.988, 5.564], [-1.663, 8.314, 5.564], [-4.988, 4.988, 5.564], [-4.988, 8.314, 5.564], [1.663, 4.988, 5.564], [-1.663, 1.663, 5.564], [0.0, 9.976, 5.5], [-3.325, 6.65, 5.5], [-3.325, 9.976, 5.5], [-3.325, 13.301, 5.5], [0.0, 3.324, 5.5], [0.0, 6.65, 5.5], [-3.326, 3.326, 7.834], [-3.326, 6.651, 7.834], [-3.326, 9.977, 7.834], [0.0, 0.0, 7.834], [0.0, 3.326, 7.834], [0.0, 6.651, 7.834], [-1.663, 4.988, 7.834], [-1.663, 8.314, 7.834], [-4.988, 4.988, 7.834], [-4.988, 8.314, 7.834], [1.663, 4.988, 7.834], [-1.663, 1.663, 7.834], [-1.662, 4.971, 10.076], [-1.652, 8.293, 10.149], [-4.978, 4.998, 10.145], [-5.011, 8.325, 10.164], [1.642, 4.993, 10.178], [-1.653, 1.671, 10.199], [-3.309, 3.336, 10.204], [-3.312, 6.643, 10.19], [-3.325, 9.99, 10.142], [0.002, 0.009, 10.202], [-0.021, 3.334, 10.241], [-0.012, 6.631, 10.201], [-0.069, 9.958, 12.478], [-3.337, 6.711, 12.41], [-3.313, 9.991, 12.326], [-3.272, 13.288, 12.47], [0.018, 3.289, 12.58], [0.012, 6.646, 12.466], [-1.859, 4.991, 13.395], [-1.653, 8.309, 12.495], [-5.0, 4.951, 12.58], [-4.916, 8.348, 12.568], [1.682, 4.965, 12.621], [-1.682, 1.601, 12.679], [4.803, 14.286, 14.816], [0.867, 10.183, 15.12], [0.079, 12.65, 15.078], [-0.874, 15.288, 14.727], [-1.342, 18.151, 14.732], [2.727, 12.171, 15.023], [1.946, 14.856, 14.616], [1.343, 17.504, 14.735], [-2.661, 13.401, 15.249], [3.42, 9.525, 15.338], [1.576, 13.309, 17.322], [0.944, 15.9, 17.184], [0.288, 18.538, 17.35], [2.924, 7.972, 17.424], [2.264, 10.686, 17.428], [4.282, 12.631, 17.263], [3.601, 15.264, 17.314], [-0.408, 11.264, 17.365], [-1.081, 13.941, 17.321], [-1.697, 16.611, 17.323], [3.122, 13.757, 19.659], [2.456, 16.417, 19.659], [-1.534, 12.427, 19.659], [-2.199, 15.087, 19.659], [3.787, 11.096, 19.659], [5.782, 13.092, 19.659], [1.791, 9.101, 19.659], [1.126, 11.762, 19.659], [0.461, 14.422, 19.659], [-0.204, 17.082, 19.659], [4.628, 14.187, 21.966], [0.638, 10.197, 21.966], [-0.028, 12.857, 21.966], [-0.693, 15.518, 21.966], [-1.358, 18.178, 21.966], [2.633, 12.192, 21.966], [1.968, 14.852, 21.966], [1.303, 17.513, 21.966], [-2.688, 13.522, 21.966], [3.298, 9.532, 21.966]]}, "notes_on_the_results": {"warnings": ["The ceramic's top, from which the height is taken, is at its highest C, and 0.88 Å above the bare face's. Of the atoms in its outer 1 Å, 3 of 6 C have risen by 0.11 to 0.89 Å, 1 of 6 Zr has risen by 0.13 Å and 1 of 6 Zr has sunk by 0.12 Å. The rest have kept their heights within 0.1 Å.", "By PET-MAD's energies of known phases, these two would react, by 0.08 eV an atom. This is their contact before any new phase has grown."]}, "run_times": ["search of a film's placings with PET-MAD (88 atoms): 43 s on 16 vCPUs (Intel Xeon).", "r²SCAN+rVV10 relaxation of a slab, 5 runs (40 to 88 atoms): 41 to 211 s each on 16 vCPUs (Intel Xeon)."]}